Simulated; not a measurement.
{"material": "amorphous SiO₂/largely crystalline HfO₂ with an oxide layer of 50% Mg and 50% Sr", "family": "dipole layers between amorphous silica and largely crystalline hafnia", "design": {"dopant": "Mg", "codopant": "Sr", "share": 50}, "added_cations_1e14_per_cm2": {"Mg": 3.63, "Sr": 3.63}, "method": "Learned potentials made this structure. NEP89 quenched the two films, and PET-MAD relaxed them, and then, with every mass set to 25 u, melted the middle of the stack at 5000 K, held it at 3200 K for 4.5 ps, cooled it to 1400 K in 9 ps and then to 100 K, and relaxed it. r²SCAN at 500 eV (PAW, Γ point, dipole correction) then relaxed it for up to 12 steps, towards 0.12 eV/Å. Atoms tagged 0 stayed where the potentials put them, and those tagged 2 moved as one body. The undoped stacks' and crystalline oxides' values were calculated beforehand in the DFT code, with the same PAW files. A threshold shift is the vacuum step of a blank, which is the same stack with a layer of HfO₂, less this stack's.", "check_against_measurements": "This method missed its check: for six elements, differences between mean shifts were 0.32 V off, where 0.25 was allowed and predicting no change gives 0.44. That supports a large change's direction, and not its size. The other quantities are unchecked. Measured with Sr alone, in other stacks: the most negative of five caps of unknown dose (Kirsch et al., Applied Physics Letters, 2008), whose shifts were 0.25 to 0.6 V in size (Sivasubramani et al., VLSI Symposium 2007).", "limits": "There is no silicon channel, gate metal or fixed charge, and the layer was put at the interface by hand. The potentials have no explicit long-range electrostatics. PET-MAD's energies favour large dipoles more than r²SCAN's do, so it probably exaggerates differences between layers. The slab's free faces can set its gap. The melt's height is fixed by an assumed volume for each oxide, which the added thickness mostly repeats.", "note": "This is one small glass. Its step scatters from glass to glass by 0.6 to 1.2 V, depending on the layer, so only the mean of many is a prediction. A state's shares are as the DFT code divides it among the atoms, and another division would give other shares.", "zero_of_the_shifts": "The blank only adds HfO₂ to HfO₂, which should shift nothing, yet its vacuum step lies 0.26 ± 0.05 V from that of the stack with no layer, for an unknown cause. So the zero of these shifts is unsure by about that much, and those from the blank were mostly more negative than the measured ones.", "threshold_shift_of_all_cells_V": {"mean": -0.717, "standard_error": 0.08, "cells": 128, "mean_from_the_stack_with_no_layer": -0.452}, "r2SCAN": {"vacuum_step_hafnia_less_silica_eV": -1.294, "slab_gap_eV": 3.592, "highest_filled_state_shares": {"O": 0.96, "Si": 0.01, "Hf": 0.01, "Mg": 0.01, "Sr": 0.01}, "lowest_empty_state_shares": {"O": 0.43, "Si": 0.0, "Hf": 0.57, "Mg": 0.0, "Sr": 0.0}, "threshold_shift_V": -0.346, "largest_force_left_eV_per_angstrom": 0.113, "dopants": {"Mg": {"effective_coordination_number": 4.72, "oxygen_bond_angstrom": 2.038, "share_of_its_oxygens_on_Si": 0.4, "share_of_its_oxygens_on_Hf": 0.67}, "Sr": {"effective_coordination_number": 4.83, "oxygen_bond_angstrom": 2.49, "share_of_its_oxygens_on_Si": 0.35, "share_of_its_oxygens_on_Hf": 0.7}}, "Si_O_Si_bridges": 44, "oxygens_on_one_Si": 8, "O_O_bonds": 0}, "HSE06_on_that_structure": {"vacuum_step_hafnia_less_silica_eV": -1.484, "slab_gap_eV": 4.558}, "structure_from_the_learned_potentials": {"cell_angstrom": [10.5, 10.5, 28.0], "elements": "O O Si O Si O Si O O O O Si O Si O O Si O O O O O O Si O O O O Si O O O Si Si Si O O Si O O Si O Si O O Si Si O O Si O Si Si O Si Si O O O O O O O O O O O Si O O Si Si O O Hf Hf O O O Hf Hf O O O O Hf Hf O Hf O Hf Hf O O O O O O O Hf Hf O O O O O O O O O Hf Hf O O O Hf Hf O O Hf O Hf O O O O Hf O Hf Hf O Hf Hf O O O O O Hf O Hf O O O Mg O O Sr O Mg Sr O Sr O Sr O Mg O O Mg", "tags": "0000110011101101010100000011000010000101101100111010111101000110010010101112212211121221222121112122111121111221121212222122211122211222121212211111111111111111", "positions_angstrom": [[2.664, 7.051, 7.337], [5.564, 3.476, 7.809], [6.219, 0.589, 6.839], [2.446, 10.055, 8.749], [3.985, 3.458, 11.809], [8.102, 10.484, 10.154], [6.163, 3.412, 6.308], [1.375, 8.033, 5.304], [5.755, 9.02, 10.316], [6.654, 6.593, 9.89], [2.393, 4.074, 11.883], [8.824, 4.387, 7.126], [5.165, 7.268, 12.117], [6.524, 3.842, 13.649], [7.292, 1.156, 7.951], [0.945, 5.598, 10.306], [5.41, 6.345, 5.815], [4.058, 7.041, 9.736], [6.736, 7.254, 5.505], [1.085, 8.074, 9.988], [0.376, 8.959, 7.556], [8.032, 5.595, 7.806], [9.531, 3.603, 8.366], [0.558, 3.048, 8.388], [3.46, 4.846, 8.387], [6.916, 9.828, 6.104], [5.939, 2.844, 14.769], [5.682, 1.005, 10.228], [0.179, 8.973, 5.957], [4.008, 6.889, 5.121], [3.392, 2.081, 8.409], [5.607, 4.732, 5.491], [1.007, 4.158, 11.011], [7.649, 8.38, 6.296], [3.836, 6.4, 8.264], [9.908, 4.815, 5.986], [5.872, 1.86, 5.842], [9.43, 10.484, 11.037], [5.21, 6.528, 7.413], [9.201, 6.946, 9.814], [8.78, 2.808, 11.609], [7.77, 8.082, 7.906], [5.452, 7.47, 10.55], [0.046, 7.053, 12.244], [9.162, 8.438, 5.658], [3.307, 0.58, 7.786], [7.894, 6.803, 8.877], [0.188, 10.424, 9.978], [10.021, 3.895, 11.668], [0.934, 4.253, 5.88], [5.175, 4.276, 12.661], [4.21, 3.451, 8.672], [7.175, 1.203, 9.611], [3.878, 2.034, 12.469], [1.001, 9.378, 9.007], [5.092, 10.253, 11.205], [0.987, 2.714, 5.258], [4.476, 3.548, 10.273], [1.383, 4.032, 7.409], [1.86, 5.415, 5.247], [4.829, 0.07, 7.535], [1.145, 2.978, 9.883], [7.882, 2.558, 10.262], [2.594, 0.757, 6.331], [7.766, 3.491, 6.327], [7.735, 3.158, 12.792], [0.278, 0.039, 5.451], [2.464, 6.873, 5.717], [3.262, 6.224, 14.187], [0.528, 1.597, 7.64], [0.07, 6.945, 10.648], [1.073, 1.298, 6.11], [4.141, 4.883, 16.876], [6.962, 5.171, 16.935], [7.873, 5.273, 18.699], [2.519, 8.652, 22.459], [1.049, 8.655, 21.065], [3.178, 6.882, 18.634], [9.019, 8.664, 20.858], [2.521, 1.65, 22.458], [7.372, 6.856, 15.773], [3.19, 10.26, 18.453], [0.388, 7.132, 19.274], [1.373, 10.404, 22.879], [5.742, 10.234, 19.281], [2.52, 5.148, 22.456], [10.437, 3.402, 21.343], [8.179, 0.06, 18.38], [7.774, 5.154, 22.443], [3.818, 6.901, 22.829], [5.183, 6.903, 21.353], [1.952, 1.254, 18.822], [3.817, 10.402, 22.834], [1.423, 8.681, 14.063], [3.42, 8.786, 16.289], [9.523, 6.843, 15.345], [9.02, 1.653, 20.861], [1.009, 8.598, 17.242], [1.052, 5.151, 21.06], [5.181, 10.403, 21.355], [3.445, 4.784, 18.762], [2.769, 0.693, 14.65], [7.808, 8.515, 14.501], [2.006, 3.368, 18.739], [3.766, 8.657, 20.873], [6.941, 5.311, 14.191], [6.344, 8.69, 17.213], [1.263, 1.242, 17.004], [5.73, 10.381, 12.687], [6.295, 8.654, 21.059], [5.184, 3.402, 21.352], [6.964, 1.495, 18.952], [1.588, 5.889, 16.534], [6.297, 1.651, 21.066], [7.718, 3.312, 18.9], [10.438, 6.903, 21.341], [1.956, 8.476, 19.001], [9.07, 6.906, 22.811], [6.627, 10.401, 22.877], [7.772, 8.654, 22.444], [9.023, 5.155, 20.858], [1.617, 9.979, 15.675], [1.373, 3.403, 22.879], [9.068, 10.406, 22.821], [3.769, 1.65, 20.872], [0.701, 10.346, 19.39], [7.3, 8.669, 18.965], [5.834, 1.573, 17.344], [7.775, 1.652, 22.449], [10.435, 10.406, 21.346], [3.817, 3.398, 22.828], [3.426, 6.696, 16.034], [4.874, 10.029, 17.124], [6.297, 5.154, 21.058], [6.628, 3.406, 22.874], [1.376, 6.9, 22.874], [10.137, 10.066, 15.068], [9.068, 3.404, 22.814], [10.427, 6.816, 17.233], [3.769, 5.149, 20.872], [9.891, 8.364, 13.888], [1.051, 1.654, 21.064], [6.629, 6.905, 22.872], [9.707, 5.01, 17.863], [5.701, 3.574, 16.709], [5.473, 7.255, 15.159], [3.518, 9.916, 11.38], [1.859, 0.732, 12.402], [5.546, 10.388, 15.312], [5.935, 8.937, 13.99], [0.774, 3.624, 16.603], [4.96, 3.585, 19.249], [2.626, 7.596, 12.262], [9.527, 9.414, 12.185], [7.975, 0.117, 15.867], [6.578, 6.836, 19.417], [4.71, 1.15, 14.049], [9.618, 1.42, 11.84], [8.43, 7.381, 17.711], [5.124, 6.075, 13.605]]}, "structure_after_r2SCAN": {"cell_angstrom": [10.5, 10.5, 28.0], "elements": "O O Si O Si O Si O O O O Si O Si O O Si O O O O O O Si O O O O Si O O O Si Si Si O O Si O O Si O Si O O Si Si O O Si O Si Si O Si Si O O O O O O O O O O O Si O O Si Si O O Hf Hf O O O Hf Hf O O O O Hf Hf O Hf O Hf Hf O O O O O O O Hf Hf O O O O O O O O O Hf Hf O O O Hf Hf O O Hf O Hf O O O O Hf O Hf Hf O Hf Hf O O O O O Hf O Hf O O O Mg O O Sr O Mg Sr O Sr O Sr O Mg O O Mg", "tags": "0000110011101101010100000011000010000101101100111010111101000110010010101112212211121221222121112122111121111221121212222122211122211222121212211111111111111111", "positions_angstrom": [[2.664, 7.051, 7.337], [5.564, 3.476, 7.809], [6.219, 0.589, 6.839], [2.446, 10.055, 8.749], [4.013, 3.377, 11.771], [8.12, 10.454, 10.087], [6.163, 3.412, 6.308], [1.375, 8.033, 5.304], [5.807, 9.017, 10.128], [6.718, 6.565, 9.888], [2.439, 4.026, 11.855], [8.824, 4.387, 7.126], [5.326, 7.348, 12.077], [6.596, 3.704, 13.565], [7.292, 1.156, 7.951], [0.961, 5.477, 10.191], [5.41, 6.345, 5.815], [4.106, 7.01, 9.745], [6.736, 7.254, 5.505], [1.172, 7.984, 9.909], [0.376, 8.959, 7.556], [8.032, 5.595, 7.806], [9.531, 3.603, 8.366], [0.558, 3.048, 8.388], [3.46, 4.846, 8.387], [6.916, 9.828, 6.104], [6.024, 2.673, 14.652], [5.71, 1.028, 10.152], [0.179, 8.973, 5.957], [4.008, 6.889, 5.121], [3.392, 2.081, 8.409], [5.607, 4.732, 5.491], [1.056, 4.086, 10.991], [7.649, 8.38, 6.296], [3.836, 6.4, 8.264], [9.908, 4.815, 5.986], [5.872, 1.86, 5.842], [9.43, 10.38, 10.986], [5.21, 6.528, 7.413], [9.272, 6.928, 9.743], [8.869, 2.702, 11.59], [7.77, 8.082, 7.906], [5.53, 7.489, 10.482], [0.144, 6.91, 12.142], [9.162, 8.438, 5.658], [3.307, 0.58, 7.786], [7.935, 6.802, 8.861], [0.217, 10.334, 9.973], [10.102, 3.792, 11.696], [0.934, 4.253, 5.88], [5.252, 4.145, 12.585], [4.21, 3.451, 8.672], [7.219, 1.201, 9.586], [3.895, 1.939, 12.375], [1.034, 9.326, 8.989], [5.172, 10.23, 11.07], [0.987, 2.714, 5.258], [4.504, 3.547, 10.252], [1.383, 4.032, 7.409], [1.86, 5.415, 5.247], [4.829, 0.07, 7.535], [1.161, 2.9, 9.87], [7.969, 2.524, 10.239], [2.594, 0.757, 6.331], [7.766, 3.491, 6.327], [7.831, 2.984, 12.781], [0.278, 0.039, 5.451], [2.464, 6.873, 5.717], [3.375, 6.076, 13.932], [0.528, 1.597, 7.64], [0.147, 6.854, 10.552], [1.073, 1.298, 6.11], [4.269, 4.617, 16.563], [7.081, 4.97, 16.7], [8.047, 5.006, 18.412], [2.777, 8.381, 22.113], [1.307, 8.384, 20.719], [3.39, 6.644, 18.266], [9.278, 8.392, 20.512], [2.779, 1.379, 22.112], [7.468, 6.722, 15.598], [3.393, 10.061, 18.163], [0.64, 6.843, 18.949], [1.632, 10.132, 22.533], [5.97, 9.963, 18.961], [2.778, 4.877, 22.11], [10.695, 3.13, 20.997], [8.422, -0.25, 18.05], [8.032, 4.883, 22.097], [4.076, 6.63, 22.482], [5.441, 6.632, 21.007], [2.143, 1.028, 18.549], [4.075, 10.13, 22.488], [1.506, 8.661, 13.757], [3.534, 8.565, 16.066], [9.624, 6.688, 15.114], [9.278, 1.382, 20.515], [1.137, 8.342, 16.927], [1.31, 4.88, 20.714], [5.439, 10.131, 21.009], [3.62, 4.551, 18.444], [2.884, 0.55, 14.485], [7.877, 8.34, 14.271], [2.186, 3.132, 18.455], [4.024, 8.385, 20.527], [7.054, 5.182, 14.008], [6.572, 8.41, 16.907], [1.397, 1.024, 16.767], [5.882, 10.335, 12.512], [6.553, 8.383, 20.713], [5.442, 3.131, 21.006], [7.244, 1.189, 18.645], [1.739, 5.63, 16.239], [6.556, 1.38, 20.72], [7.912, 3.034, 18.57], [10.697, 6.632, 20.995], [2.15, 8.244, 18.642], [9.328, 6.635, 22.465], [6.885, 10.13, 22.531], [8.03, 8.383, 22.098], [9.281, 4.884, 20.512], [1.722, 9.801, 15.458], [1.631, 3.132, 22.533], [9.327, 10.134, 22.475], [4.028, 1.378, 20.526], [0.919, 10.068, 19.059], [7.53, 8.395, 18.673], [6.114, 1.27, 17.052], [8.033, 1.38, 22.102], [10.693, 10.134, 21.0], [4.076, 3.127, 22.482], [3.592, 6.476, 15.801], [5.06, 9.739, 16.866], [6.556, 4.883, 20.712], [6.886, 3.135, 22.528], [1.634, 6.629, 22.528], [10.215, 9.911, 14.893], [9.326, 3.133, 22.468], [10.594, 6.534, 16.942], [4.027, 4.878, 20.526], [9.957, 8.22, 13.725], [1.309, 1.383, 20.718], [6.887, 6.634, 22.526], [9.864, 4.719, 17.512], [5.851, 3.325, 16.614], [5.557, 7.058, 14.988], [3.621, 9.843, 11.272], [1.917, 0.582, 12.265], [5.616, 10.141, 15.054], [6.019, 8.738, 13.681], [0.984, 3.367, 16.263], [5.172, 3.349, 18.857], [2.726, 7.498, 12.108], [9.443, 9.223, 12.038], [8.016, 0.052, 15.495], [6.687, 6.586, 19.093], [4.794, 1.005, 13.896], [9.666, 1.29, 11.819], [8.624, 7.078, 17.521], [5.255, 5.957, 13.409]]}, "run_times": ["melt and quench of 2 cells with the learned potential PET-MAD, 64 runs (160 atoms): 1,977 to 6,755 s each on 4 vCPUs (AMD EPYC, Intel Xeon).", "r²SCAN relaxation, 128 runs (160 atoms): 87 to 1,146 s each on 16 vCPUs (AMD EPYC, Intel Xeon).", "HSE06 single point, 4 runs (160 atoms): 406 to 487 s each on 16 vCPUs (AMD EPYC)."]}